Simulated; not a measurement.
{"formula": "MgAg2ZnIn", "space_group": "P3m1", "property": "optical response and colour of a metal", "method": {"name": "r²SCAN", "program": "dft", "known_error": "In our tests on 21 metals, its reflectance near 633 nm missed the measured one by 4 percentage points in the median, but by 19 to 28 in copper, TiN and AuAl₂, and in an earlier test by 38 in VN."}, "notes": ["The spectrum is that of independent particles, without local fields or spin–orbit coupling. The free electrons' damping isn't calculated, but taken as 0.1 eV. The transitions between bands are smeared by 0.1 eV, and their lifetimes, which would smooth peaks and dips, are left out.", "A reflectance is a flat surface's at normal incidence, and the colour is that of its mirror reflection in daylight. They and ε are means over polarisations. The film is free-standing and has that mean ε, and the sunlight is AM1.5G. The sphere is far smaller than the wavelength, and a value for a range is a mean over photon energy.", "r²SCAN puts the filled d bands of Ag too high, so any transitions from them begin too low, in a true metal by some tenths of an eV.", "The lowest plasmon is taken as the first energy at which ε₁ rises through zero with an ε₂ under 2, or under 5 if that zero is sharp. The strongest peak of energy loss can lie far higher. Over 8 eV ε₁ often grazes zero, so the plasmon can be many eV wide, and another zero could have counted. Its energy hasn't been tested against measurement."], "structure": {"cell": {"a": 4.565, "c": 5.433}, "sites": [["Mg", "1a", 0, 0, 0], ["Ag", "1b", "1/3", "2/3", 0.1824], ["Ag", "1c", "2/3", "1/3", 0.9035], ["Zn", "1b", "1/3", "2/3", 0.6823], ["In", "1c", "2/3", "1/3", 0.4124]], "relaxed_in": "r²SCAN", "starting_structure": "a calculated one from the Alexandria database"}, "values": {"unscreened_plasma_energy_of_free_electrons_eV": 6.76, "least_unscreened_plasma_energy_over_polarisations_eV": 6.7, "polarisation_of_plasmon_and_onset": "none, as they are those of the mean ε", "lowest_plasmon_eV": 9.39, "interband_onset_eV": null, "reflectance_percent": {"450 nm": 69, "550 nm": 61, "633 nm": 57, "650 nm": 55}, "permittivity_at_633_nm": {"ε1": 5.3, "ε2": 31}, "interband_ε2": {"0.5 eV": 21, "0.75 eV": 11, "1 eV": 11, "1.25 eV": 9.3, "1.5 eV": 8.4, "2 eV": 31, "3 eV": 13, "5 eV": 2.7}, "colour_CIELAB": {"L*": 83, "a*": -1, "b*": -6, "C*": 6}, "sunlight_absorbed_by_an_opaque_piece_percent": 34, "daylight_through_a_10_nm_film_percent": 14, "width_of_hyperbolic_range_eV": 0.0, "absorption_of_a_small_sphere_in_water_um2_per_um3": {"400 to 700 nm": 11, "700 to 1350 nm": 7.6}, "mean_interband_ε2_from_800_to_2500_nm": 12}, "ground_state": {"method": "r²SCAN", "program": "dft", "energy_above_hull_meV_per_atom": 46, "magnetic_order": "none"}, "notes_on_the_results": {"notes": ["The free electrons' plasma energy is 6.76 eV (6.7 across c and 6.9 along c). The mean ε₁ first rises through zero at 1.51 eV, but with an ε₂ of 9.9 that is too damped to count as a plasmon. The lowest zero that is sharp, or has little loss, is the plasmon at 9.39 eV. By axis, the lowest plasmons are: none under 8 eV (a zero at 1.61 eV is too damped) across c and 1.42 eV along c.", "Up to 8 eV, the mean ε₂ of the transitions between bands has a local peak of 32 at 2.0 eV. It is already over 1 at 0.3 eV, the lowest energy that is looked at, so no onset is given. A clear window, in which it stays under 1 just above the plasmon, is looked for only where the plasmon lies under 5 eV.", "At 633 nm, by axis, ε is 3.6 + 21i across c and 8.7 + 51i along c. Depending on the polarisation, it reflects 52% across c and 65% along c, a contrast of 13 points.", "Between 0.5 and 5 eV, a small sphere of it in water absorbs with its most prominent peak at 1.38 eV, where its cross-section for each volume is 17 μm² per μm³ and ε is −3.4 + 4.6i for the polarisation that absorbs most. By 5 eV that cross-section has risen further, to 195. The sphere's plasmon needs ε₁ near −3.5 and a small ε₂.", "From 1.42 eV to 1.61 eV, ε₁ is negative for one polarisation and positive for another, and that is the widest of several such stretches. But to count as hyperbolic it has to be larger in size than ε₂ in both, and no such range is 0.05 eV wide. Within that stretch it comes nearest at 1.46 eV, where ε is −6.7 + 11i across c and 4.2 + 5.7i along c."]}, "run_times": {"this_property": ["r²SCAN single point with independent-particle optics (5 atoms, 800 k-points, 67 bands, k·p interpolation between the k-points): 68 s on 4 vCPUs (AMD EPYC)."]}}